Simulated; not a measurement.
{"material": "amorphous SiO₂/largely crystalline HfO₂ with an oxide layer of 75% Ce and 25% Ga", "family": "dipole layers between amorphous silica and largely crystalline hafnia", "design": {"dopant": "Ce", "codopant": "Ga", "share": 25}, "added_cations_1e14_per_cm2": {"Ce": 5.44, "Ga": 1.81}, "method": "Learned potentials made this structure. NEP89 quenched the two films, and PET-MAD relaxed them, and then, with every mass set to 25 u, melted the middle of the stack at 5000 K, held it at 3200 K for 4.5 ps, cooled it to 1400 K in 9 ps and then to 100 K, and relaxed it. r²SCAN at 500 eV (PAW, Γ point, dipole correction) then relaxed it for up to 12 steps, towards 0.12 eV/Å. Atoms tagged 0 stayed where the potentials put them, and those tagged 2 moved as one body. The undoped stacks' and crystalline oxides' values were calculated beforehand in the DFT code, with the same PAW files. A threshold shift is the vacuum step of a blank, which is the same stack with a layer of HfO₂, less this stack's.", "check_against_measurements": "This method missed its check: for six elements, differences between mean shifts were 0.32 V off, where 0.25 was allowed and predicting no change gives 0.44. That supports a large change's direction, and not its size. The other quantities are unchecked. No measured shift was compared for Ce. No measured shift was compared for Ga.", "limits": "There is no silicon channel, gate metal or fixed charge, and the layer was put at the interface by hand. The potentials have no explicit long-range electrostatics. PET-MAD's energies favour large dipoles more than r²SCAN's do, so it probably exaggerates differences between layers. The slab's free faces can set its gap. The melt's height is fixed by an assumed volume for each oxide, which the added thickness mostly repeats.", "note": "This is one small glass. Its step scatters from glass to glass by 0.6 to 1.2 V, depending on the layer, so only the mean of many is a prediction. A state's shares are as the DFT code divides it among the atoms, and another division would give other shares.", "zero_of_the_shifts": "The blank only adds HfO₂ to HfO₂, which should shift nothing, yet its vacuum step lies 0.26 ± 0.05 V from that of the stack with no layer, for an unknown cause. So the zero of these shifts is unsure by about that much, and those from the blank were mostly more negative than the measured ones.", "threshold_shift_of_all_cells_V": {"mean": -0.463, "standard_error": 0.065, "cells": 123, "mean_from_the_stack_with_no_layer": -0.201}, "r2SCAN": {"vacuum_step_hafnia_less_silica_eV": -0.69, "slab_gap_eV": 1.162, "highest_filled_state_shares": {"O": 0.94, "Si": 0.0, "Hf": 0.05, "Ce": 0.01, "Ga": 0.0}, "lowest_empty_state_shares": {"O": 0.04, "Si": 0.0, "Hf": 0.0, "Ce": 0.96, "Ga": 0.0}, "threshold_shift_V": -0.725, "largest_force_left_eV_per_angstrom": 0.098, "dopants": {"Ce": {"effective_coordination_number": 4.19, "oxygen_bond_angstrom": 2.146, "share_of_its_oxygens_on_Si": 0.36, "share_of_its_oxygens_on_Hf": 0.45}, "Ga": {"effective_coordination_number": 3.96, "oxygen_bond_angstrom": 1.846, "share_of_its_oxygens_on_Si": 0.62, "share_of_its_oxygens_on_Hf": 0.25}}, "Si_O_Si_bridges": 40, "oxygens_on_one_Si": 16, "O_O_bonds": 0}, "structure_from_the_learned_potentials": {"cell_angstrom": [10.5, 10.5, 29.0], "elements": "O O O O O Si Si O Si Si Si O Si Si O O O Si O Si Si O O Si Si Si O O O O O Si O O O O O O O O Si O O O Si O O O O O O O O Si O O O Si Si O Si Si Si O Si O Si O O O O O Hf O O O Hf O Hf O O O O O O O Hf O O O Hf Hf O O O O Hf O O O O O O Hf Hf O Hf O Hf O O Hf O O Hf Hf O O Hf O Hf O Hf O Hf O Hf O O Hf O Hf O O Hf O O O O O O O Hf Hf O Ce Ce Ga Ce O O Ga Ce O Ce O O O O O O O Ce O O O O", "tags": "10101100000011110010110100110001001100111010000101011100101101001011011021122222121211221221222121211111111222211122211221121112221212122121121111111111111111111111111", "positions_angstrom": [[10.241, 7.934, 10.945], [6.463, 9.793, 5.077], [2.333, 7.538, 11.859], [7.145, 3.904, 5.458], [4.543, 2.72, 11.352], [9.336, 0.867, 8.838], [5.062, 9.721, 5.915], [4.737, 3.018, 6.001], [2.286, 0.317, 5.994], [1.471, 7.931, 7.264], [6.609, 5.971, 8.35], [3.157, 4.156, 7.731], [5.404, 5.113, 14.728], [3.181, 6.625, 10.848], [1.203, 8.211, 8.814], [7.73, 6.605, 16.088], [5.326, 6.929, 7.976], [5.747, 4.28, 6.193], [1.77, 10.057, 10.499], [3.699, 2.698, 7.191], [0.538, 9.019, 10.07], [2.389, 3.211, 12.772], [3.79, 0.089, 5.359], [1.552, 6.923, 13.196], [8.681, 3.822, 6.026], [6.807, 9.943, 8.344], [9.862, 10.088, 9.608], [4.366, 7.592, 10.326], [4.597, 8.189, 5.805], [6.177, 4.528, 7.743], [0.676, 4.201, 8.37], [3.305, 3.737, 11.558], [8.748, 3.639, 7.646], [8.982, 10.395, 5.138], [5.796, 6.325, 13.722], [6.648, 6.221, 9.94], [1.889, 9.407, 6.706], [8.011, 6.479, 7.629], [9.601, 2.293, 9.589], [7.645, 0.773, 8.856], [2.146, 4.481, 8.958], [4.516, 2.015, 8.41], [2.79, 6.69, 14.246], [9.978, 0.842, 7.354], [9.97, 1.032, 5.738], [5.452, 10.163, 7.454], [8.366, 7.775, 5.315], [2.416, 3.402, 10.179], [2.732, 6.909, 7.011], [2.015, 3.814, 15.385], [0.962, 0.732, 5.13], [1.366, 3.825, 18.088], [0.499, 7.862, 14.043], [7.064, 7.158, 13.098], [9.45, 2.54, 5.379], [2.49, 1.681, 6.868], [6.446, 8.009, 11.878], [7.912, 9.303, 5.656], [6.989, 8.064, 15.829], [6.595, 8.85, 9.481], [9.066, 6.73, 6.37], [5.982, 7.682, 10.399], [4.341, 6.862, 6.666], [4.889, 5.607, 5.761], [2.991, 3.222, 14.299], [9.337, 5.275, 5.688], [9.704, 3.848, 8.991], [6.337, 0.506, 18.279], [0.046, 7.358, 6.7], [2.362, 5.948, 9.591], [9.322, 4.891, 10.142], [7.828, 9.237, 7.29], [9.637, 9.276, 22.383], [1.593, 2.313, 20.061], [4.063, 4.001, 18.361], [0.25, 0.526, 22.104], [6.969, 7.525, 23.474], [5.817, 2.276, 23.913], [4.378, 2.274, 22.394], [3.009, 9.267, 23.856], [6.794, 5.681, 19.955], [0.565, 5.776, 23.919], [6.89, 9.205, 19.948], [5.818, 5.779, 23.913], [1.722, 6.682, 16.785], [9.364, 2.271, 20.267], [6.97, 4.026, 23.479], [3.008, 5.77, 23.867], [1.626, 9.074, 19.708], [0.251, 4.024, 22.107], [9.634, 2.276, 22.386], [2.748, 7.4, 19.833], [2.972, 0.524, 21.908], [5.498, 4.024, 22.097], [3.009, 2.266, 23.872], [9.175, 3.781, 18.18], [9.636, 5.776, 22.382], [4.156, 2.167, 20.253], [0.566, 2.273, 23.923], [6.812, 2.332, 19.987], [0.698, 5.703, 12.54], [4.169, 9.362, 20.094], [5.274, 0.373, 10.488], [5.319, 2.312, 18.596], [3.464, 7.388, 15.986], [0.153, 9.537, 16.486], [10.47, 9.399, 18.595], [5.499, 7.522, 22.088], [4.38, 5.772, 22.393], [2.975, 7.512, 21.908], [8.256, 2.28, 23.851], [8.112, 7.385, 19.744], [0.077, 1.834, 16.395], [4.176, 5.791, 20.233], [1.718, 7.521, 23.493], [1.716, 4.021, 23.499], [8.225, 4.026, 21.894], [4.863, 5.753, 16.161], [5.35, 5.703, 18.493], [8.225, 0.53, 21.894], [6.966, 0.526, 23.477], [9.26, 5.738, 20.301], [2.76, 0.565, 19.768], [8.256, 9.276, 23.844], [2.601, 4.095, 19.765], [1.272, 0.579, 18.343], [7.828, 0.526, 19.817], [2.973, 4.013, 21.915], [0.566, 9.274, 23.92], [4.382, 9.272, 22.385], [7.722, 2.061, 16.129], [1.718, 0.522, 23.495], [9.184, 0.557, 18.307], [0.253, 7.526, 22.099], [8.027, 4.068, 19.812], [5.818, 9.276, 23.907], [8.257, 5.78, 23.846], [1.632, 5.84, 19.817], [8.227, 7.524, 21.892], [9.347, 9.317, 20.277], [6.56, 4.029, 18.022], [5.496, 0.526, 22.092], [0.083, 2.307, 18.57], [5.482, 9.139, 18.463], [3.283, 1.686, 14.737], [6.642, 2.137, 10.823], [3.435, 0.886, 10.04], [9.759, 6.212, 11.486], [10.0, 7.452, 15.88], [2.909, 9.295, 15.963], [3.811, 0.878, 18.027], [1.286, 4.885, 16.605], [8.925, 0.546, 15.888], [8.331, 6.3, 12.65], [2.186, 0.657, 16.216], [5.459, 8.46, 16.23], [6.559, 7.422, 18.321], [10.107, 5.258, 15.896], [3.966, 7.437, 18.175], [4.326, 4.105, 14.103], [9.552, 7.639, 18.235], [3.769, 5.283, 11.573], [8.18, 4.232, 16.265], [7.976, 9.17, 16.502], [7.392, 8.294, 14.237], [7.534, 1.634, 12.303], [6.718, 4.199, 14.848]]}, "structure_after_r2SCAN": {"cell_angstrom": [10.5, 10.5, 29.0], "elements": "O O O O O Si Si O Si Si Si O Si Si O O O Si O Si Si O O Si Si Si O O O O O Si O O O O O O O O Si O O O Si O O O O O O O O Si O O O Si Si O Si Si Si O Si O Si O O O O O Hf O O O Hf O Hf O O O O O O O Hf O O O Hf Hf O O O O Hf O O O O O O Hf Hf O Hf O Hf O O Hf O O Hf Hf O O Hf O Hf O Hf O Hf O Hf O O Hf O Hf O O Hf O O O O O O O Hf Hf O Ce Ce Ga Ce O O Ga Ce O Ce O O O O O O O Ce O O O O", "tags": "10101100000011110010110100110001001100111010000101011100101101001011011021122222121211221221222121211111111222211122211221121112221212122121121111111111111111111111111", "positions_angstrom": [[10.334, 7.909, 10.975], [6.463, 9.793, 5.077], [2.463, 7.437, 11.96], [7.145, 3.904, 5.458], [4.608, 2.644, 11.285], [9.344, 0.852, 8.844], [5.062, 9.721, 5.915], [4.737, 3.018, 6.001], [2.286, 0.317, 5.994], [1.471, 7.931, 7.264], [6.609, 5.971, 8.35], [3.157, 4.156, 7.731], [5.689, 4.743, 14.647], [3.254, 6.553, 10.878], [1.219, 8.203, 8.813], [8.031, 6.22, 16.003], [5.326, 6.929, 7.976], [5.747, 4.28, 6.193], [1.82, 10.036, 10.484], [3.699, 2.698, 7.191], [0.575, 9.007, 10.076], [2.519, 3.08, 12.787], [3.79, 0.089, 5.359], [1.678, 6.71, 13.226], [8.681, 3.822, 6.026], [6.807, 9.943, 8.344], [9.897, 10.084, 9.622], [4.408, 7.545, 10.341], [4.597, 8.189, 5.805], [6.177, 4.528, 7.743], [0.676, 4.201, 8.37], [3.372, 3.658, 11.549], [8.748, 3.639, 7.646], [8.982, 10.395, 5.138], [5.952, 5.998, 13.643], [6.677, 6.212, 9.933], [1.889, 9.407, 6.706], [8.011, 6.479, 7.629], [9.618, 2.28, 9.588], [7.654, 0.754, 8.886], [2.151, 4.46, 8.971], [4.516, 2.015, 8.41], [2.881, 6.363, 14.286], [9.978, 0.842, 7.354], [9.97, 1.032, 5.738], [5.452, 10.163, 7.454], [8.366, 7.775, 5.315], [2.44, 3.365, 10.185], [2.732, 6.909, 7.011], [2.446, 3.459, 15.49], [0.962, 0.732, 5.13], [1.692, 3.382, 18.13], [0.613, 7.613, 14.079], [7.149, 6.954, 13.051], [9.45, 2.54, 5.379], [2.49, 1.681, 6.868], [6.48, 7.899, 11.917], [7.912, 9.303, 5.656], [7.278, 7.679, 15.828], [6.608, 8.85, 9.497], [9.066, 6.73, 6.37], [6.021, 7.659, 10.416], [4.341, 6.862, 6.666], [4.889, 5.607, 5.761], [3.244, 2.883, 14.258], [9.337, 5.275, 5.688], [9.706, 3.832, 8.981], [6.668, 0.039, 18.312], [0.046, 7.358, 6.7], [2.391, 5.916, 9.626], [9.356, 4.887, 10.118], [7.828, 9.237, 7.29], [9.985, 8.803, 22.397], [1.941, 1.842, 20.081], [4.41, 3.548, 18.388], [0.597, 0.054, 22.118], [7.316, 7.053, 23.488], [6.165, 1.803, 23.927], [4.725, 1.802, 22.408], [3.357, 8.795, 23.87], [7.133, 5.2, 19.97], [0.912, 5.304, 23.933], [7.244, 8.733, 19.966], [6.165, 5.307, 23.927], [2.037, 6.263, 16.89], [9.71, 1.802, 20.276], [7.317, 3.554, 23.493], [3.355, 5.298, 23.881], [1.977, 8.604, 19.711], [0.598, 3.552, 22.121], [9.982, 1.804, 22.4], [3.084, 6.924, 19.854], [3.32, 0.052, 21.922], [5.845, 3.552, 22.111], [3.356, 1.794, 23.886], [9.49, 3.277, 18.155], [9.983, 5.304, 22.396], [4.509, 1.693, 20.264], [0.913, 1.801, 23.937], [7.159, 1.882, 19.99], [0.82, 5.556, 12.457], [4.515, 8.906, 20.098], [5.3, 0.289, 10.562], [5.664, 1.859, 18.614], [3.736, 6.95, 16.015], [0.495, 9.105, 16.52], [10.824, 8.961, 18.62], [5.846, 7.05, 22.102], [4.728, 5.3, 22.407], [3.322, 7.04, 21.922], [8.604, 1.807, 23.865], [8.455, 6.913, 19.768], [0.491, 1.384, 16.399], [4.521, 5.334, 20.25], [2.065, 7.049, 23.507], [2.063, 3.548, 23.513], [8.573, 3.553, 21.908], [5.155, 5.339, 16.09], [5.685, 5.251, 18.522], [8.572, 0.058, 21.908], [7.314, 0.054, 23.491], [9.606, 5.265, 20.296], [3.111, 0.104, 19.778], [8.604, 8.804, 23.858], [2.949, 3.628, 19.798], [1.617, 0.122, 18.362], [8.169, 0.065, 19.835], [3.32, 3.541, 21.929], [0.914, 8.801, 23.934], [4.73, 8.8, 22.399], [8.079, 1.652, 16.042], [2.065, 0.05, 23.509], [9.519, 0.112, 18.298], [0.601, 7.054, 22.113], [8.387, 3.602, 19.818], [6.165, 8.803, 23.921], [8.605, 5.307, 23.86], [1.976, 5.366, 19.865], [8.575, 7.051, 21.906], [9.697, 8.873, 20.286], [6.894, 3.587, 17.999], [5.843, 0.054, 22.106], [0.432, 1.857, 18.594], [5.836, 8.659, 18.493], [3.449, 1.298, 14.55], [6.738, 1.869, 11.147], [3.486, 0.877, 10.018], [9.879, 6.155, 11.448], [10.289, 7.024, 15.967], [3.232, 8.867, 15.997], [4.13, 0.481, 18.009], [1.576, 4.47, 16.675], [9.302, 0.115, 15.907], [8.414, 6.148, 12.535], [2.549, 0.265, 16.222], [5.774, 8.053, 16.322], [6.93, 6.942, 18.331], [10.409, 4.816, 15.936], [4.31, 6.96, 18.19], [4.628, 3.703, 14.016], [9.884, 7.201, 18.251], [3.858, 5.192, 11.561], [8.437, 3.815, 16.248], [8.336, 8.727, 16.483], [7.479, 8.016, 14.238], [7.719, 1.274, 12.522], [7.046, 3.882, 14.71]]}, "run_times": ["melt and quench of 2 cells with the learned potential PET-MAD, 64 runs (167 atoms): 2,063 to 5,001 s each on 4 vCPUs (AMD EPYC, Intel Xeon).", "r²SCAN relaxation, 128 runs (167 atoms): 434 to 13,799 s each on 16 vCPUs (AMD EPYC, Intel Xeon).", "HSE06 single point, 4 runs (167 atoms): 563 to 1,136 s each on 16 vCPUs (AMD EPYC, Intel Xeon)."]}